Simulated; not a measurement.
{"fragment": "CCHCO", "formula": "C3HO", "face": "Ni(111)", "about": "Part of a network of reactions for the thermal atomic layer deposition of Ni on itself. The slab was cut from the crystal at rev-vdW-DF2's lattice (a = 3.497 Å), and is 6.1 Å thick, with its lowest 50% of atoms held. It's a magnet in rev-vdW-DF2, with up to 0.7 μB on an atom, and the learned potentials that proposed its structures take no spin. In rev-vdW-DF2's tests of this slab with Cl, CO and an adatom, a finer k-mesh than the energies' moved an energy of adsorption by up to 0.01 eV (0.8%), a wider cell (where the site was the same) by 0.007 eV (0.4%), and more held layers by 0.01 eV (0.6%), where the percentages are of those energies' mean size. r²SCAN+rVV10 makes the clean slab a stronger magnet than rev-vdW-DF2 does (0.81 μB an atom against 0.65), and can stand apart on it: counted from CH₄ and H₂, it puts a C atom 0.48 eV higher, against at most 0.13 on the pure metals without spin.", "method": "Plane-wave PAW DFT. rev-vdW-DF2 made the structures and vibrations, from starts that learned potentials proposed, and r²SCAN+rVV10, optB88-vdW and RPBE are single points on those structures. optB88-vdW is close kin to rev-vdW-DF2, so their agreement shows little, and RPBE has no dispersion, so it binds large fragments too weakly. A star marks what is adsorbed. Each fragment is alone in its cell on a clean face, where a film that grows is crowded and rough. Energies are electronic, with no zero-point energy unless they say so. The slab is Ni64, with its lowest 32 atoms held, in a cell of 0.85 nm² by 22.5 Å, with a dipole correction. Its k-mesh is 2×2 shifted for structures and 3×3 shifted for energies, which are extrapolated from a Gaussian smearing of 0.2 eV. Each energy had a search for lower electronic states. rev-vdW-DF2's also tested for a magnet, and the other methods have spin only where it found one. Free molecules and solids were relaxed in rev-vdW-DF2 too, in cells and meshes of their own, and each method has one cutoff for them and the slab. Atoms count as bonded within 1.22 times the sum of their covalent radii plus 0.1 Å, and hollows of different stacking aren't told apart. Wavenumbers are with the slab held still, so by the reduced mass the stretch of a bond to one of its atoms is too low, by up to about half where that atom is much the lighter.", "search": "The learned potential PET-MAD relaxed 112 starts, which were made by docking it at random sites. It then tried 64 changes to the lowest. Another learned potential relaxed 144 more starts. DFT relaxed 5 of the proposed structures.", "known_errors": ["Against 9 binding energies of H, O and small molecules on Ru, Rh and Ir, derived from measurements, the mean absolute error was 0.33 eV (29% of the mean size) in rev-vdW-DF2, 0.49 (43%) in r²SCAN+rVV10, 0.33 (29%) in optB88-vdW and 0.29 (25%) in RPBE. In rev-vdW-DF2, all of them were too strong. RPBE's error is mostly that of NH₃ and two alkanes, which it binds too weakly or not at all. In rev-vdW-DF2, 7 differences between them of over 0.2 eV (0.61 on average) were 25% off, and 100% had the right sign. So rev-vdW-DF2 missed our pass mark (0.2 eV and 25%, with differences under 50% off and 85% right in sign). Trends between faces are barely tested. No measured case had a halogen, a precursor or a large ligand, or was on Mo or a compound.", "A random 75 early fragments were searched again, about three times as hard and from another seed. In rev-vdW-DF2 that found a state over 0.1 eV lower (3% of a mean formation energy) in 6 of them, by at most 0.8 eV. The larger ones among them had had about 50 to 65 starts on PET-MAD, where later ones have 112."], "first_starts_that_became_something_else_on_PET-MAD": {"CHCCO*": 3, "CHC* + CO*": 2}, "formation_energy_eV": {"reaction": "3 CH4(g) + H2O(g) → CCHCO* + 6.5 H2(g)", "rev-vdW-DF2": 4.24, "r²SCAN+rVV10": 4.71, "optB88-vdW": 4.24, "RPBE": 5.59, "range": "1.35 eV, 29% of their mean size (0.47 eV without RPBE)", "signs": "agree"}, "in_rev-vdW-DF2": {"bonded": "C to 3 Ni (×2); C to 1 Ni; O to 1 Ni", "bonds_to_the_slab_Å": {"C1–Ni(s)": [1.82, 1.83, 1.95], "C2–Ni(s)": [2.12], "C4–Ni(s)": [1.93, 2.11, 2.25], "O5–Ni(s)": [2.02]}, "own_bonds_Å": {"C1–C2": 1.41, "C2–H3": 1.1, "C2–C4": 1.45, "C4–O5": 1.27}, "bader_charge_e": -0.88, "bader_charges_e": {"C1": -0.41, "C2": -0.06, "H3": 0.09, "C4": 0.53, "O5": -1.02}, "work_function_eV": {"clean": 5.33, "with_it": 5.22}, "d_band_centre_of_the_bonded_atoms_when_clean_eV": -1.46, "moment_of_the_cell_μB": {"clean": 41.45, "with_it": 39.23}, "largest_move_of_a_slab_atom_Å": 0.13, "wavenumbers_cm-1": "154 204 253 277 387 414 465 511 617 793 1001 1130 1303 1356 3023", "poses_and_their_eV_above_it_on_the_structures_mesh": [["C to 3 Ni (×2); C to 1 Ni; O to 1 Ni", 0.0], ["C to 3 Ni (×2); C to 1 Ni; O to 1 Ni", 0.04], ["C to 3 Ni; C to 1 Ni (×2)", 0.05]], "structure_Å": "C1 0.00 0.00 1.21; C2 -0.79 0.77 2.07; H3 -1.33 0.38 2.95; C4 -1.10 2.10 1.57; O5 -2.02 2.85 2.04; Ni(s) -0.07 -1.47 0.12; Ni(s) -1.41 0.68 0.05; Ni(s) 1.21 0.68 0.02; Ni(s) -2.62 2.89 0.11; Ni(s) -0.08 2.82 0.10"}, "run_times": ["a search for a fragment's poses with the learned potential PET-MAD (69 atoms): 592 s on 16 vCPUs (Intel Xeon).", "relaxations with a learned potential, and not DFT (69 atoms): 20 s on one shared H100.", "rev-vdW-DF2 relaxation of a slab, 6 runs (64 to 69 atoms): 78 to 173 s each on 16 vCPUs (AMD EPYC, Intel Xeon).", "rev-vdW-DF2 single point on a slab, with a search for lower electronic states, 3 runs (64 to 69 atoms): 145 to 304 s each on 16 vCPUs (AMD EPYC, Intel Xeon).", "r²SCAN+rVV10 single point on a slab, with a search for lower electronic states, 2 runs (64 to 69 atoms): 498 to 550 s each on 16 vCPUs (AMD EPYC, Intel Xeon).", "optB88-vdW single point on a slab, with a search for lower electronic states, 2 runs (64 to 69 atoms): 158 to 400 s each on 16 vCPUs (AMD EPYC, Intel Xeon).", "RPBE single point on a slab, with a search for lower electronic states, 2 runs (64 to 69 atoms): 182 to 316 s each on 16 vCPUs (Intel Xeon).", "rev-vdW-DF2 force constants of an adsorbate by finite differences in the DFT code (69 atoms): 1,000 s on 16 vCPUs (Intel Xeon)."]}